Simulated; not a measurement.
{"step": "Cu(hfac)* + H* → Cu* + Hhfac*", "abbreviations": {"Hhfac": "hexafluoroacetylacetone (enol), C5H2O2F6", "hfac": "hexafluoroacetylacetonate, C5HO2F6"}, "face": "η₂-CuAl(001)", "about": "Part of a network of reactions for the thermal atomic layer deposition of CuAl on itself. The slab was cut from the crystal at rev-vdW-DF2's lattice (a = 12.064, b = 4.085, c = 6.914 Å), and is 11.3 Å thick, with its lowest 70% of atoms held and Al and Cu outermost. That cell is monoclinic, with β = 124.9°. In rev-vdW-DF2 it had the lowest surface energy of 43 endings of 6 low-index faces that aren't polar, each in its smallest cell, at chemical potentials midway between those of the film's equilibria with its two neighbouring solids. In rev-vdW-DF2's tests of this slab with Cl, CO and an adatom, a finer k-mesh than the energies' moved an energy of adsorption by up to 0.02 eV (1.6%), a wider cell (where the site was the same) by 0.01 eV (1.1%), and more held layers by 0.05 eV (3.6%), where the percentages are of those energies' mean size. The film is taken to be this form of the crystal, though it may grow in another, or be amorphous.", "method": "Plane-wave PAW DFT in our DFT code. rev-vdW-DF2 made the structures and vibrations, from starts that learned potentials proposed, and r²SCAN+rVV10, optB88-vdW and RPBE are single points on those structures. optB88-vdW is close kin to rev-vdW-DF2, so their agreement shows little, and RPBE has no dispersion, so it binds large fragments too weakly. A star marks what is adsorbed. Each fragment is alone in its cell on a clean face, where a film that grows is crowded and rough. Energies are electronic, with no zero-point energy unless they say so. The slab is Al72Cu66, with its lowest 96 atoms held, in a cell of 1.48 nm² by 30 Å, with a dipole correction. Its k-mesh is 2×2 shifted for structures and 3×3 shifted for energies, which are extrapolated from a Gaussian smearing of 0.2 eV. Each energy had a search for lower electronic states. rev-vdW-DF2's also tested for a magnet, and the other methods have spin only where it found one. Wavenumbers are with the slab held still, so by the reduced mass the stretch of a bond to one of its atoms is too low, by up to about half where that atom is much the lighter. Reactants and products are each at their lowest found, and apart, from runs that aren't among those timed here. Atoms count as bonded within 1.22 times the sum of their covalent radii plus 0.1 Å, and hollows of different stacking aren't told apart.", "search": "The learned potential PET-MAD began 32 scans, and refined the lowest. Another learned potential climbed from 32 copies of the lowest tops. DFT tried 1 of the lowest paths, and a lower one may exist. Moves between sites and conformers are taken to be faster than the step. One calculator jumped between all these structures, which is the likely cause of any warning on its trajectory's energy.", "known_errors": ["Against 15 barriers of small molecules on Ru, Rh, Ir and NiAl, derived from measurements (three are those of functionals that match molecular beams, one of them RPBE), the mean absolute error was 0.41 eV (46% of the mean size) in rev-vdW-DF2, 0.50 (55%) in r²SCAN+rVV10, 0.35 (39%) in optB88-vdW and 0.16 (18%) in RPBE. On average rev-vdW-DF2 put the 7 from the gas 0.56 eV (77%) too low, the 5 splittings on the surface 0.29 eV (31%) too low and the 3 recombinations 0.28 eV (22%) too high. In rev-vdW-DF2, 29 differences between them of over 0.2 eV (0.87 on average) were 58% off, and 86% had the right sign. So rev-vdW-DF2 missed our pass mark (0.2 eV and 25%, with differences under 50% off and 85% right in sign). RPBE met it. Trends between faces are barely tested. No measured case had a halogen, a precursor or a large ligand, or was on Mo or a silicide.", "In all 26 whole reactions that were checked against tabulated enthalpies (of metal halides, carbonyls and RuO₄), all four methods put the way from the gaseous precursor to the film too far uphill, by a mean 1.6 to 1.9 eV a molecule (47% to 57% of the mean size). Their spread doesn't show this error, and how it's shared among the steps is unknown.", "A random 162 steps were searched again on PET-MAD alone, about three times as hard and from another seed. In rev-vdW-DF2 its top was over 0.1 eV lower (about 14% of a typical barrier) in 24, and that much higher in 11. Only 10 of the lower ones were converged saddles that lead to the products, and those were at most 0.5 eV lower.", "As a test of the program alone, VASP made r²SCAN+rVV10 single points on the same structures for 1099 steps of smaller fragments without spin. Its barriers differed from our DFT code's by a mean 0.004 eV (0.6% of their mean size), and by at most 0.03."], "outcome": "The top is a saddle that was converged on DFT's forces, with a negative curvature along its mode. DFT relaxations from its two sides gave the structures before and after it. Those could stop at 0.05 eV/Å, so either may be a shelf and no true minimum. It's the highest point of a path of several stages, not all of which DFT followed.", "top_above_the_reactants_eV": {"rev-vdW-DF2": 1.49, "r²SCAN+rVV10": 1.51, "optB88-vdW": 1.65, "RPBE": 1.49, "range": "0.16 eV, 10% of their mean size (0.16 eV without RPBE)"}, "reaction_energy_eV": {"rev-vdW-DF2": 0.43, "r²SCAN+rVV10": 0.61, "optB88-vdW": 0.52, "RPBE": 0.31, "range": "0.30 eV, 64% of their mean size (0.18 eV without RPBE)", "signs": "agree"}, "rates": {"about": "By transition-state theory, at kT/h over the highest in free energy of the top and the two sides, with no tunnelling, diffusion or count of equivalent paths. Where two fragments meet, a constant is per site, and is to be multiplied by both coverages. The adsorbate's atoms vibrate harmonically on a rigid slab, with imaginary modes and those under 50 cm⁻¹ raised to that, which understates the entropy of what is loosely bound.", "°C": [200, 300, 400], "forward": {"rev-vdW-DF2_zero_point_change_to_the_top_eV": -0.07, "rev-vdW-DF2_prefactor_over_the_top_at_300_°C_per_s": "7.8e+12", "log10_rate_constant_per_s": {"rev-vdW-DF2": [-2.3, 0.4, 2.3], "r²SCAN+rVV10": [-2.6, 0.2, 2.1], "optB88-vdW": [-4.0, -1.0, 1.1], "RPBE": [-2.4, 0.3, 2.2], "range": [1.7, 1.4, 1.2], "range_without_RPBE": [1.7, 1.4, 1.2]}}, "backward": {"rev-vdW-DF2_zero_point_change_to_the_top_eV": -0.21, "rev-vdW-DF2_prefactor_over_the_top_at_300_°C_per_s": "1.0e+13", "log10_rate_constant_per_s": {"rev-vdW-DF2": [3.8, 5.5, 6.7], "r²SCAN+rVV10": [5.5, 6.9, 7.9], "optB88-vdW": [3.1, 4.9, 6.2], "RPBE": [2.5, 4.4, 5.8], "range": [3.0, 2.5, 2.1], "range_without_RPBE": [2.4, 2.0, 1.7]}}}, "in_rev-vdW-DF2": {"apart": {"Cu(hfac)*": "Cu to 3 Al and 2 Cu; O to 1 Al (×2); C to 1 Al", "H*": "H to 1 Al", "Cu*": "Cu to 3 Al and 2 Cu", "Hhfac*": "O to 1 Al (×2); C to 1 Al"}, "along_the_path": {"before": {"eV_against_the_top_on_the_structures_mesh": -1.01, "parting_Cu1–O7_Å": 2.05, "forming_O2–H16_Å": 3.26, "bonded": "Cu to 3 Al and 2 Cu; O to 1 Al (×2); C to 1 Al; H to 1 Al and 1 Cu"}, "top": {"eV_against_the_top_on_the_structures_mesh": 0.0, "parting_Cu1–O7_Å": 2.0, "forming_O2–H16_Å": 1.37, "bonded": "Cu to 3 Al and 2 Cu; O to 1 Al (×2); C to 1 Al; H to 1 Al and 1 Cu"}, "after": {"eV_against_the_top_on_the_structures_mesh": -0.62, "parting_Cu1–O7_Å": 2.04, "forming_O2–H16_Å": 0.98, "bonded": "Cu to 3 Al and 2 Cu; O to 1 Al (×2); C to 1 Al"}}, "at_the_top": {"bonds_to_the_slab_Å": {"Cu1–Cu(s)": [2.39, 2.57], "Cu1–Al(s)": [2.45, 2.59, 2.78], "O2–Al(s)": [1.9], "C3–Al(s)": [2.14], "O7–Al(s)": [1.86], "H16–Cu(s)": [1.75], "H16–Al(s)": [1.99]}, "own_bonds_Å": {"O2–C3": 1.44, "C3–C4": 1.49, "C4–C6": 1.35, "Cu1–O7": 2.0, "C6–O7": 1.37, "C6–C8": 1.51, "C8–F9": 1.36, "C8–F10": 1.37, "C8–F11": 1.35, "C3–C12": 1.53, "C12–F13": 1.39, "C12–F14": 1.36, "C12–F15": 1.35}, "bader_charge_e": -2.31, "bader_charges_e": {"Cu1": -0.14, "O2": -1.16, "C3": 0.0, "C4": -0.01, "C6": 0.53, "O7": -1.33, "C8": 1.72, "F9": -0.62, "F10": -0.64, "F11": -0.63, "C12": 1.68, "F13": -0.67, "F14": -0.64, "F15": -0.62}, "work_function_eV": {"clean": 4.1, "with_it": 4.68}, "d_band_centre_of_the_bonded_atoms_when_clean_eV": -3.58, "largest_move_of_a_slab_atom_Å": 0.32, "wavenumbers_cm-1": "1122i 35 38 53 61 70 80 99 109 121 148 163 200 209 234 267 295 304 339 361 392 456 467 490 508 544 578 592 629 654 683 712 782 824 860 941 979 1025 1048 1087 1094 1107 1129 1176 1247 1337 1634 3091", "structure_Å": "Cu1 0.00 0.00 1.27; O2 -0.92 2.90 1.74; C3 0.10 3.88 2.05; C4 1.24 3.29 2.81; H5 1.66 3.96 3.57; C6 1.83 2.08 2.75; O7 1.58 1.06 1.88; C8 2.91 1.71 3.73; F9 2.55 0.62 4.46; F10 4.07 1.37 3.09; F11 3.22 2.70 4.59; C12 -0.55 4.93 2.94; F13 -1.61 5.58 2.31; F14 0.34 5.90 3.27; F15 -1.07 4.44 4.09; H16 -1.99 3.48 1.11; Cu(s) 0.11 0.25 -1.29; Al(s) -1.17 1.99 0.09; Al(s) -0.02 -2.02 -0.12; Cu(s) -1.99 -0.47 0.03; Al(s) 2.35 1.03 0.19; Al(s) 0.93 4.73 0.26; Cu(s) -3.28 3.39 -0.06"}}, "notes": ["Whatever has over nine atoms other than H is in a wider cell than the rest. Each energy is taken against its own cell's clean slab."], "run_times": ["a search for a fragment's poses with the learned potential PET-MAD (153 atoms): 1,707 s on 16 vCPUs (Intel Xeon).", "a search for a step's saddles with the learned potential PET-MAD (154 atoms): 3,110 s on 16 vCPUs (AMD EPYC).", "rev-vdW-DF2 search for a saddle and its ends in our DFT code, with the learned potential PET-MAD choosing the steps (154 atoms): 1,758 s on 16 vCPUs (AMD EPYC).", "rev-vdW-DF2 relaxation of a slab in our DFT code (138 atoms): 83 s on 16 vCPUs (AMD EPYC).", "rev-vdW-DF2 single point on a slab in our DFT code, with a search for lower electronic states, 2 runs (138 atoms): 58 to 892 s each on 16 vCPUs (AMD EPYC, Intel Xeon).", "r²SCAN+rVV10 single point on a slab in our DFT code, with a search for lower electronic states, 2 runs (138 to 154 atoms): 311 to 1,210 s each on 16 vCPUs (AMD EPYC, Intel Xeon).", "optB88-vdW single point on a slab in our DFT code, with a search for lower electronic states, 2 runs (138 to 154 atoms): 227 to 238 s each on 16 vCPUs (Intel Xeon).", "RPBE single point on a slab in our DFT code, with a search for lower electronic states, 2 runs (138 to 154 atoms): 166 to 418 s each on 16 vCPUs (Intel Xeon).", "searches for saddles and their ends with a learned potential, and not DFT (154 atoms): 35 s on one shared H100.", "a run of our DFT code that needed more memory (154 atoms): 771 s on 16 vCPUs (AMD EPYC).", "rev-vdW-DF2 single point on a slab in our DFT code, with a search for lower electronic states (154 atoms): 338 s on 32 vCPUs (AMD EPYC).", "rev-vdW-DF2 force constants of an adsorbate by finite differences in our DFT code, 3 runs (154 atoms): 1,462 to 4,200 s each on 16 vCPUs (Intel Xeon)."]}